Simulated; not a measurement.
{"formula": "MnCu4Al", "space_group": "Cmmm", "property": "magnetic moments under pressure", "method": {"name": "r²SCAN, from cells of slightly less and more volume with the shape and atoms relaxed, at 0 K", "program": "dft", "known_error": "In our tests of r²SCAN on three strongly magnetic metals, the net moment's fall with pressure was within 12% of the measured one in two of them, but three times too small in YFe₂, and in 29 crystals whose d ln m/d ln V was 1 or more, another meta-GGA found no magnetic order in half, and typically differed by a factor of two in the rest."}, "notes": ["The remaining notes are on the crystal's structure and ground state.", "r²SCAN can give a metal moments that are too large, or that the real one lacks, and can choose the wrong order."], "values": {"log_moment_slope_with_log_volume": 0.41, "hydrostatic_bulk_modulus_GPa": 141}, "structure": {"cell": {"a": 4.251, "b": 8.22, "c": 4.248}, "sites": [["Mn", "2a", 0, 0, 0], ["Cu", "4i", 0, 0.3314, 0], ["Cu", "4j", 0, 0.1709, 0.5], ["Al", "2c", 0.5, 0, 0.5]], "relaxed_in": "r²SCAN", "starting_structure": "a calculated one from the Alexandria database"}, "ground_state": {"method": "r²SCAN", "program": "dft", "energy_above_hull_meV_per_atom": 14, "magnetic_order": "ferromagnetic"}, "notes_on_the_results": {"notes": ["With 2% less and more volume (steps of 0.02 in ln V), and the shape and atoms relaxed, in the same magnetic order, the pressure changes by +2.95 and −2.68 GPa, which is a bulk modulus of 141 GPa. Each 1% of volume changes a by 0.34%, b by 0.32% and c by 0.34%.", "The integral of the spin density's size, which is 0.76 μB per atom, changes by −0.85% when squeezed and by +0.81% when stretched, so d ln m/d ln V is 0.41. The net moment changes by −0.028 and +0.027 μB per formula unit."]}, "run_times": {"this_property": ["r²SCAN relaxation in a fixed cell, 8 runs (6 atoms, 1,152 k-points, spin-polarised): from 10 s (1 step) to 34 s (3 steps) on 16 vCPUs, summing to 2.2 min."]}}